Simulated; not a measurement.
{"formula": "LiBaPuO5", "space_group": "C2/c", "property": "band gap", "method": {"name": "HSE06, without phonons or spin–orbit coupling", "program": "dft", "known_error": "We have no test on such magnets, and in our tests on four magnetic dioxides of actinides HSE06 missed the measured gap by 0.3 eV on average."}, "notes": ["Spin–orbit coupling, which is left out, splits a partly filled f shell, and may change this gap markedly.", "Coordinates of k are in the reciprocal axes of the conventional cell.", "The remaining notes are on the crystal's structure and ground state.", "A partly filled 5f shell has several states in r²SCAN, and a calculation can end in one that is up to 0.1 eV per atom above the lowest, with another gap and another ranking of the magnetic orders.", "r²SCAN puts the filled 5f levels of plutonium too high and the empty ones too low, so the real gap may be much wider than r²SCAN's, as it was by 1.5 to 2 eV in our tests of three dioxides.", "r²SCAN can choose the wrong magnetic order, or give one to a crystal that really has none."], "caution": "The crystal's structure or ground state is in some doubt; see the notes after the results.", "values": {"band_gap_eV": 3.12, "gap_type": "indirect", "valence_top_at": "zone-boundary point k = (0, 1, 0)", "conduction_bottom_at": "Γ", "least_direct_gap_eV": 3.15, "least_direct_gap_at": "zone-boundary point k = (0, 1, 0)", "band_gap_with_spin_orbit_eV": null}, "structure": {"cell": {"a": 7.117, "b": 9.687, "c": 8.037, "beta": 113.37}, "sites": [["Li", "4e", 0, 0.3034, 0.25], ["Ba", "4e", 0, 0.6679, 0.25], ["Pu", "4a", 0, 0, 0], ["O", "4e", 0, 0.9347, 0.25], ["O", "8f", 0.0863, 0.1881, 0.0864], ["O", "8f", 0.2182, 0.444, 0.4141]], "relaxed_in": "r²SCAN", "starting_structure": "a calculated one from the Alexandria database"}, "ground_state": {"method": "r²SCAN", "program": "dft", "energy_above_hull_meV_per_atom": 33, "band_gap_eV": 1.8, "band_gap_with_spin_orbit_eV": 1.34, "magnetic_order": "antiferromagnetic"}, "notes_on_the_results": {"notes": ["HSE06 with spin–orbit coupling isn't set up here for magnets. The change that the coupling makes in r²SCAN would leave a gap of 2.66 eV, but what it does to this partly filled shell there needn't hold in HSE06.", "The remaining notes are on the crystal's structure and ground state.", "The ground state's moments on plutonium are the spins alone, without the orbital moments that spin–orbit coupling brings. The real moments on plutonium, and their order, may be quite different, or they may vanish."]}, "run_times": {"this_property": ["HSE06 single point with band energies, 2 runs (16 atoms, 30 k-points, spin-polarised): 5.2 min (bands at 4 k-points) and 7.3 min (bands at 6 k-points) on 16 vCPUs.", "PBEsol+U single point, 2 runs (16 atoms, 12 k-points, spin-polarised): 14 to 15 s each on 4 vCPUs (Intel Xeon).", "PBEsol+U search for the lowest filling of the orbitals (16 atoms, 12 k-points, spin-polarised, light settings): 17 s on 4 vCPUs (Intel Xeon).", "Together these used 3.4 vCPU-hours."]}}